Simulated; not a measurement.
{"reaction": "[Ni(SO₄)(H₂O)₅] + SO₄²⁻ ⇌ [Ni(SO₄)₂(H₂O)₄]²⁻ + H₂O", "what": "Binding of SO₄²⁻, to give Ni(II) with 2 × sulfate, at a net charge of −2", "ligand": {"name": "sulfate", "as_a_neutral_molecule": "H₂SO₄", "SMILES_without_its_movable_protons,_and_with_its_donors_numbered": "[O-:1]S([O-:2])(=[O:3])=[O:4]"}, "about": "An equilibrium in water at 25 °C and infinite dilution, of the sort that decides what wet etches, cleans and polishes dissolve and keep in solution. A complex here has one central atom, and is given in its lowest form found, with whatever number of bound waters that has. Ions and ligands are crossed to fill series, so many of these species would really precipitate, polymerise or react further, or form too slowly to be seen, and none of that is considered.", "series": ["Binding of SO₄²⁻, to give M(II) with 2 × sulfate, at a net charge of −2", "Binding of L, with a charge of −2, to give Ni(II) with 2 × L, at a net charge of −2", "Binding of SO₄²⁻, to give Ni(II) with n × sulfate, at a net charge of +2 − 2n"], "method": {"solvent": "There are two models of the water, both inside a continuum. The fuller one gives each solute 12 explicit outer waters, beyond any that are bound to its centre. The other has no outer waters. The continuum has no hydrogen bonds, and hydrates small or highly charged ions too weakly, so without outer waters a reaction that neutralises charge is often too favourable by many powers of ten.", "structures": "The learned potential OrbMol-v2, with a cheap continuum and corrections from DFT, searched the number of bound waters, the donors, the protons' places, the shape and the conformation. The lowest forms were then relaxed in B3LYP-D4 by PySCF, in C-PCM water with SMD's radii, with def2-SVP on H to F, def2-TZVP on heavier atoms (less the main groups' f functions), and diffuse functions on N, chalcogens and halogens. They were ranked by their free energy in ωB97M-V, the main method, less 8 kJ/mol for each bound water, which is our estimate of its gain from outer waters. The lowest was given outer waters, as were any close second and any likely form with one or two more bound waters, which may last only among outer ones. The lowest of those was then taken, by that method and the potential's vibrations, or by DFT's own where those were in doubt. It's used in every method. The model with no outer waters uses the form from which that cluster was begun, which needn't be its own lowest. Except under its clusters, a species is described below as it is with no outer waters.", "outer_waters": "The learned potential searched about 250 arrangements of the outer waters on that form, and B3LYP-D4 relaxed the whole of the likeliest cluster in which the solute keeps its protons and ligands. Its vibrations are from one-sided differences of DFT's forces, less the potential's estimate of their anharmonic error. A solute X has the chemical potential of X(H₂O)₁₂, less that of (H₂O)₁₂ at a twelfth of the liquid's concentration. One minimum so stands for the liquid's many arrangements. Bound waters may come off as it relaxes, which leaves more than 12 outer ones, and those further ones are subtracted at water's own chemical potential. The solute's conformation isn't searched again among the waters, so it may keep an inner hydrogen bond that they would really open. A free ligand, or an ion with only water's ligands, usually has the mean of two or three independent searches. Any CCSD(T) value with outer waters is ωB97M-V's, plus what CCSD(T) changes in the reaction without them, in which each proton is for this counted as H₃O⁺ less H₂O. There is none if a species has another form among the waters.", "free_energies": "All methods share the terms for nuclear motion: a rigid rotor with B3LYP-D4's unscaled harmonic vibrations, from differences of its forces, with Grimme's free-rotor entropy for modes under about 100 cm⁻¹. Small imaginary wavenumbers, which waters' nearly free turns often give, count as real. The terms include the spin's multiplicity and the symmetry number, which for a complex and its clusters is that of its donors on the nearest ideal polyhedron, halved if it's chiral and its ligand isn't. A linear complex has the whole molecule's, if that is larger. Other forms, conformers and orbital degeneracy aren't counted. Solutes are at 1 mol/L, and water is the pure liquid.", "stand_ins": "So it searched again, with a closed-shell element standing in for the centre, for the forms and outer waters of [Ni(SO₄)₂(H₂O)₄]²⁻. DFT relaxed both results with the real element, and the second was taken if it was clearly lower or a new form.", "energies": "Final energies are single points by PySCF, in the def2-TZVPD basis with density fitting, in SMD's continuum of water at 25 °C, with SMD18's radii for Br and I and at least 2 Å for each metal. Elements past Kr have def2's scalar-relativistic core potentials, and there is no other relativity, no spin–orbit coupling and no counterpoise correction. The second continuum is C-PCM, with 1.2 times the van der Waals radii (1.32 Å for H, and at least 2.4 Å for metals) and no surface tensions. The values in a vacuum are on the same structures. There most ions with two or more negative charges don't bind their last electrons, which only the basis holds in. Open shells are unrestricted. Several fillings of the centre's open shell were tried where its levels lie close.", "water": "With outer waters, a water molecule's chemical potential is the step from (H₂O)₁₂ to (H₂O)₁₃, by the means of about 16 searches of each. Without them, it's that of one molecule in the continuum, at 55.34 mol/L.", "properties": "Charges, spins and Wiberg's bond orders are of ωB97M-V's orbitals in SMD, in intrinsic atomic orbitals that are built on the free atoms' Hartree–Fock orbitals. The frontier levels are that calculation's too, where the lowest empty one is often a diffuse state, and the dipole is about the centre of mass.", "tests": "Of 464 species that were searched again with twice the starts, 13 came out over 14 kJ/mol lower with outer waters, which is 2.5 powers of ten in a constant, and 13 as much higher. The largest fall was 25 kJ/mol. Of 925 searches of outer waters on ions that had several, 1 ended over 25 kJ/mol above their middle one, or the lower of two. Such a stray is left out, but wouldn't be noticed in a complex with a ligand, which nearly always has only one. In 189 reactions with no outer waters, ωB97M-V/def2-QZVPPD was 2.9 kJ/mol from the main method on average (4.2% of their free energies' mean size). In 189 reactions with no outer waters, ωB97M-V by Psi4 was 0.9 kJ/mol from the main method on average (1.3% of their free energies' mean size).", "runs": "The runs below include those on rival forms, whose warnings needn't apply to the forms that are used."}, "doubts": ["Some of these results are doubtful; see the notes after them."], "results": [{"model": "with 12 outer waters", "equation": "[Ni(SO₄)(H₂O)₅] + SO₄²⁻ ⇌ [Ni(SO₄)₂(H₂O)₄]²⁻ + H₂O", "known_error": "Against 553 binding constants that were measured, or follow from measured constants, ωB97M-V's values with 12 outer waters were 2.5 powers of ten off on average (50% of their mean size), with a mean error of +1.8. The other methods' average misses were: PBE0-D3(BJ) 3.3, r²SCAN-D4 2.9, CCSD(T) 2.5 (on 131). Between like-charged cases that differ only in the ion or the ligand, the 2741 changes were off by 67% of their measured mean size, and 92% of the 1754 of a power of ten or more had the right sign. Within one oxidation state, the 2708 changes were off by 67% of their measured mean size, and 92% of the 1736 of a power of ten or more had the right sign. The check of ωB97M-V, whose marks were 2 powers of ten, 50% and 85%, was missed. For the 270 with a ligand that we class, like this one, as binding by one donor, the mean error was +0.3, with a standard deviation of 1.9. For the 9 with this case's charges, the mean error was +1.2, with a standard deviation of 2.5. For the 43 with this ion, the mean error was +3.4, with a standard deviation of 2.5. For the 24 with this ligand, the mean error was +0.9, with a standard deviation of 1.7.", "scatter": "Independent searches of one solute's outer waters scatter by about 6 kJ/mol, which here is a standard deviation of about 1.5 in the value.", "log₁₀ K of binding": {"ωB97M-V": 0.5, "PBE0-D3(BJ)": 3.4, "r²SCAN-D4": 1.7}, "agreement": "The 3 methods agree in sign, and span 2.9. They share the structures and the model of the water, whose errors aren't in that spread."}, {"model": "with no outer waters", "equation": "[Ni(SO₄)(H₂O)₅] + SO₄²⁻ ⇌ [Ni(SO₄)₂(H₂O)₄]²⁻ + H₂O", "known_error": "Against 553 binding constants that were measured, or follow from measured constants, ωB97M-V's values with no outer waters were 9.3 powers of ten off on average (185% of their mean size), with a mean error of +9.3. The other methods' average misses were: PBE0-D3(BJ) 10.0, r²SCAN-D4 10.1, LC-ωPBE-D3(BJ) 10.4, CCSD(T) 9.1 (on 188). Between like-charged cases that differ only in the ion or the ligand, the 2741 changes were off by 121% of their measured mean size, and 93% of the 1754 of a power of ten or more had the right sign. Within one oxidation state, the 2708 changes were off by 120% of their measured mean size, and 93% of the 1736 of a power of ten or more had the right sign. The check of ωB97M-V, whose marks were 2 powers of ten, 50% and 85%, was missed. For the 270 with a ligand that we class, like this one, as binding by one donor, the mean error was +6.9, with a standard deviation of 5.1. For the 9 with this case's charges, the mean error was +9.2, with a standard deviation of 4.6. For the 43 with this ion, the mean error was +9.3, with a standard deviation of 5.4. For the 24 with this ligand, the mean error was +8.6, with a standard deviation of 3.5.", "log₁₀ K of binding": {"ωB97M-V": 7.1, "PBE0-D3(BJ)": 7.9, "r²SCAN-D4": 8.6, "LC-ωPBE-D3(BJ)": 7.2}, "agreement": "The 4 methods agree in sign, and span 1.5, or 21% of ωB97M-V's value. They share the structures and the model of the water, whose errors aren't in that spread.", "in_another_continuum": {"ωB97M-V in C-PCM": 11.7}}], "free_energy's_parts_kJ_per_mol": {"ωB97M-V energy in a vacuum": -516.0, "ωB97M-V SMD solvation": 451.8, "B3LYP-D4 nuclear motion, with spin and symmetry": 23.5, "total with no outer waters": -40.7, "ωB97M-V change to the model with outer waters": 38.0, "total with 12 outer waters": -2.8}, "species": [{"species": "[Ni(SO₄)(H₂O)₅]", "spin": "triplet", "spins_tried": ["triplet"], "ωB97M-V_⟨S²⟩": 2.003, "coordination_number": 6, "shape": "octahedral", "opposite_each_other": ["H₂O and H₂O", "H₂O and H₂O", "H₂O and sulfuryl O of SO₄"], "bonds_to_the_centre": [{"donor": "sulfuryl O of SO₄", "B3LYP-D4_lengths_Å": [2.056], "ωB97M-V_bond_orders": [0.2]}, {"donor": "H₂O", "B3LYP-D4_lengths_Å": [2.087, 2.093, 2.098, 2.099, 2.105], "ωB97M-V_bond_orders": [0.17, 0.17, 0.15, 0.15, 0.15]}], "ωB97M-V_charges_e": {"Ni": 1.4, "SO₄": -1.69, "H₂O, on average": 0.06}, "ωB97M-V_spin_on_the_centre": 1.78, "most_positive_proton": {"on": "O", "ωB97M-V_charge_e": 0.434, "B3LYP-D4_bond_length_Å": 0.971}, "ωB97M-V_levels_eV": {"highest filled": -9.886, "lowest empty": 0.527}, "ωB97M-V_dipole_D": 27.33, "ωB97M-V_SMD_solvation_energy_kJ_per_mol": -339.6, "B3LYP-D4_zero_point_energy_kJ_per_mol": 373.0, "symmetry_number": 4, "searched": {"relaxations by the learned potential": 660, "constitutions ranked by DFT": 50, "forms that DFT began to relax": 9}, "other_forms": [{"form": "[Ni(SO₄)(H₂O)₄]", "spin": "triplet", "shape": "octahedral", "donors": {"sulfuryl O of SO₄": 2, "H₂O": 4}, "free_energy_above_it_with_no_outer_waters_kJ_per_mol": {"ωB97M-V": 12.0, "PBE0-D3(BJ)": 16.3, "r²SCAN-D4": 15.6, "LC-ωPBE-D3(BJ)": 12.4}}], "its_clusters_with_outer_waters": [{"hydrogen_bonds_given_to_the_outer_waters": 7, "hydrogen_bonds_taken_from_them": 8, "ωB97M-V_charge_on_them_e": 0.1, "B3LYP-D4_bonds_to_the_centre_Å": {"sulfuryl O of SO₄": [2.078], "H₂O": [2.092, 2.093, 2.102, 2.104, 2.111]}, "ωB97M-V_chemical_potential_less_that_with_no_outer_waters_kJ_per_mol": -20.7}]}, {"species": "SO₄²⁻", "spin": "singlet", "ωB97M-V_most_negative_donor's_charge_e": -1.14, "ωB97M-V_levels_eV": {"highest filled": -9.054, "lowest empty": 1.174}, "ωB97M-V_dipole_D": 0.01, "ωB97M-V_SMD_solvation_energy_kJ_per_mol": -984.4, "B3LYP-D4_zero_point_energy_kJ_per_mol": 39.5, "symmetry_number": 12, "searched": {"relaxations by the learned potential": 176, "constitutions ranked by DFT": 1, "forms that DFT began to relax": 1}, "its_clusters_with_outer_waters": [{"hydrogen_bonds_given_to_the_outer_waters": 0, "hydrogen_bonds_taken_from_them": 10, "ωB97M-V_charge_on_them_e": -0.57, "ωB97M-V_chemical_potential_less_that_with_no_outer_waters_kJ_per_mol": -30.4}, {"hydrogen_bonds_given_to_the_outer_waters": 0, "hydrogen_bonds_taken_from_them": 9, "ωB97M-V_charge_on_them_e": -0.55, "ωB97M-V_chemical_potential_less_that_with_no_outer_waters_kJ_per_mol": -24.2}, {"hydrogen_bonds_given_to_the_outer_waters": 0, "hydrogen_bonds_taken_from_them": 10, "ωB97M-V_charge_on_them_e": -0.57, "ωB97M-V_chemical_potential_less_that_with_no_outer_waters_kJ_per_mol": -30.1}]}, {"species": "[Ni(SO₄)₂(H₂O)₄]²⁻", "spin": "triplet", "spins_tried": ["triplet", "singlet"], "ωB97M-V_⟨S²⟩": 2.003, "coordination_number": 6, "shape": "octahedral", "opposite_each_other": ["H₂O and H₂O", "H₂O and sulfuryl O of SO₄", "H₂O and sulfuryl O of SO₄"], "bonds_to_the_centre": [{"donor": "sulfuryl O of SO₄", "B3LYP-D4_lengths_Å": [2.078, 2.081], "ωB97M-V_bond_orders": [0.18, 0.18]}, {"donor": "H₂O", "B3LYP-D4_lengths_Å": [2.101, 2.103, 2.105, 2.108], "ωB97M-V_bond_orders": [0.16, 0.16, 0.16, 0.16]}], "ωB97M-V_charges_e": {"Ni": 1.38, "SO₄, on average": -1.7, "H₂O, on average": 0.0}, "ωB97M-V_spin_on_the_centre": 1.77, "most_positive_proton": {"on": "O", "ωB97M-V_charge_e": 0.421, "B3LYP-D4_bond_length_Å": 0.97}, "ωB97M-V_levels_eV": {"highest filled": -9.653, "lowest empty": 0.738}, "ωB97M-V_dipole_D": 16.74, "ωB97M-V_SMD_solvation_energy_kJ_per_mol": -841.4, "B3LYP-D4_zero_point_energy_kJ_per_mol": 356.9, "symmetry_number": 2, "searched": {"relaxations by the learned potential": 3696, "constitutions ranked by DFT": 287, "forms that DFT began to relax": 64}, "other_forms": [{"form": "[Ni(SO₄)₂(H₂O)₃]²⁻", "spin": "triplet", "shape": "octahedral", "donors": {"sulfuryl O of SO₄": 3, "H₂O": 3}, "free_energy_above_it_with_no_outer_waters_kJ_per_mol": {"ωB97M-V": 7.6, "PBE0-D3(BJ)": 12.1, "r²SCAN-D4": 10.4, "LC-ωPBE-D3(BJ)": 8.2}}], "B3LYP-D4_harmonic_wavenumbers_cm⁻¹": "29 37 63 98 100 132 143 149 151 160 193 198 219 222 227 256 261 292 314 336 344 381 394 397 406 446 447 452 454 575 576 588 597 598 599 601 605 619 620 910 918 935 940 948 953 988 1004 1039 1040 1129 1132 1594 1598 1602 1607 3197 3206 3214 3230 3796 3800 3801 3804", "B3LYP-D4_atoms_Å": "Ni 0.000 0.000 0.000; O -0.021 0.942 -1.856; S 0.627 0.367 -3.092; O 2.085 0.205 -2.815; O 0.023 -0.972 -3.351; O 0.403 1.275 -4.222; O -2.021 0.430 0.223; S -2.628 0.977 1.494; O -2.343 0.010 2.594; O -1.968 2.279 1.796; O -4.073 1.147 1.303; O 0.501 1.834 0.899; O -0.505 -1.838 -0.894; O 2.044 -0.424 -0.233; O 0.042 -0.932 1.890; H -1.452 -2.006 -0.769; H 0.049 -1.898 1.802; H 1.127 1.723 1.630; H 2.245 -1.364 -0.100; H -0.841 -0.702 2.294; H 2.235 -0.241 -1.195; H -0.348 2.152 1.314; H -0.387 -1.668 -1.871", "its_clusters_with_outer_waters": [{"hydrogen_bonds_given_to_the_outer_waters": 3, "hydrogen_bonds_taken_from_them": 11, "ωB97M-V_charge_on_them_e": -0.36, "B3LYP-D4_bonds_to_the_centre_Å": {"sulfuryl O of SO₄": [2.075, 2.103], "H₂O": [2.099, 2.102, 2.105, 2.105]}, "ωB97M-V_chemical_potential_less_that_with_no_outer_waters_kJ_per_mol": -20.0}], "the_first_cluster's_B3LYP-D4_atoms_Å": "Ni 0.000 0.000 0.000; O 0.560 0.676 -1.911; S 0.949 -0.222 -3.058; O 2.125 -1.039 -2.604; O -0.188 -1.132 -3.345; O 1.307 0.597 -4.212; O -1.868 0.879 -0.216; S -2.599 1.698 0.816; O -2.597 0.918 2.100; O -1.866 2.960 1.032; O -3.974 1.914 0.352; O 0.667 1.805 0.852; O -0.840 -1.772 -0.759; O 1.878 -0.943 0.113; O -0.439 -0.698 1.930; H -1.814 -1.886 -0.547; H -0.692 -1.634 1.912; H 1.171 1.728 1.709; H 1.715 -1.896 0.338; H -1.259 -0.205 2.175; H 2.163 -0.980 -0.832; H -0.116 2.376 1.026; H -0.764 -1.732 -1.739; O 4.696 -0.081 -2.774; H 3.776 -0.437 -2.744; H 5.258 -0.823 -2.506; O 2.053 2.940 -1.258; H 1.662 2.757 -0.376; H 1.620 2.232 -1.778; O -4.816 -0.134 -1.447; H -4.630 0.580 -0.800; H -4.124 0.006 -2.131; O 1.063 -3.535 0.246; H 1.513 -3.761 -0.602; H 0.240 -3.092 -0.057; O 4.594 1.909 -0.820; H 4.682 1.214 -1.514; H 3.713 2.318 -0.998; O 2.162 -3.775 -2.304; H 2.149 -2.805 -2.476; H 3.095 -4.028 -2.369; O -3.407 -2.184 -0.193; H -3.947 -1.498 -0.655; H -3.576 -2.012 0.763; O -3.961 -1.446 2.424; H -3.513 -0.571 2.351; H -3.469 -1.921 3.111; O 2.237 1.610 3.000; H 1.930 0.954 3.643; H 2.963 1.158 2.491; O -2.521 0.531 -2.898; H -1.836 -0.107 -3.179; H -2.250 0.766 -1.984; O 4.001 0.346 1.377; H 3.288 -0.198 0.973; H 4.269 0.949 0.639; O -1.251 2.063 4.266; H -1.743 1.673 3.511; H -1.437 1.468 5.008"}], "notes_on_the_results": {"doubts": ["[Ni(SO₄)₂(H₂O)₄]²⁻: In a cluster with outer waters: It has an imaginary wavenumber of 101i cm⁻¹, which was counted as real, so it may not be a minimum."]}, "run_times": ["a search by a learned potential (OrbMol-v2, with a cheap continuum), with single points by B3LYP-D4 in C-PCM water in PySCF, 3 runs (21 to 23 atoms): 346 to 1,181 s each on 16 vCPUs (AMD EPYC).", "relaxation of the likeliest forms by B3LYP-D4 in C-PCM water, in PySCF, 11 runs (20 to 23 atoms): 197 to 1,482 s each on 16 vCPUs (AMD EPYC).", "a search by a learned potential (OrbMol-v2, with a cheap continuum), with single points and forces by B3LYP-D4 in C-PCM water in PySCF, 6 runs (20 to 23 atoms): 468 to 1,610 s each on 16 vCPUs (AMD EPYC).", "a search by a learned potential (OrbMol-v2, with a cheap continuum), with single points by B3LYP-D4 in C-PCM water in PySCF, 2 runs (3 to 5 atoms): 18 to 42 s each on 8 vCPUs (AMD EPYC).", "relaxation of the likeliest forms by B3LYP-D4 in C-PCM water, in PySCF, 2 runs (3 to 5 atoms): 17 to 28 s each on 4 vCPUs (AMD EPYC).", "vibrations by B3LYP-D4 in C-PCM water, in PySCF, 2 runs (3 to 5 atoms): 5 to 33 s each on 4 vCPUs (AMD EPYC).", "def2-TZVPD single points in PySCF, in four functionals in SMD water, and in ωB97M-V also in C-PCM and a vacuum, 14 runs (3 to 21 atoms): 11 to 1,364 s each on 4 vCPUs (AMD EPYC).", "vibrations by B3LYP-D4 in C-PCM water, in PySCF, 3 runs (18 to 21 atoms): 522 to 1,416 s each on 16 vCPUs (AMD EPYC, Intel Xeon).", "a search of outer waters by a learned potential (OrbMol-v2, with a cheap continuum), 5 runs (41 to 59 atoms): 677 to 1,114 s each on 32 vCPUs (AMD EPYC, Intel Xeon).", "relaxation with outer waters by B3LYP-D4 in C-PCM water, in PySCF, 3 runs (57 to 59 atoms): 2,314 to 2,528 s each on 32 vCPUs (AMD EPYC, Intel Xeon).", "vibrations with outer waters by B3LYP-D4 in C-PCM water, in PySCF, 13 runs (41 to 59 atoms): 1,433 to 4,453 s each on 32 vCPUs (AMD EPYC, Intel Xeon).", "def2-TZVPD single points in PySCF, in three functionals in SMD water, 2 runs (57 to 59 atoms): 1,338 to 2,054 s each on 32 vCPUs (AMD EPYC).", "relaxation with outer waters by B3LYP-D4 in C-PCM water, in PySCF, 3 runs (41 atoms): 546 to 850 s each on 16 vCPUs (AMD EPYC, Intel Xeon).", "def2-TZVPD single points in PySCF, in three functionals in SMD water, 3 runs (41 atoms): 486 to 652 s each on 16 vCPUs (AMD EPYC).", "a search by a learned potential (OrbMol-v2, with a cheap continuum and a closed-shell stand-in for the centre), with single points by B3LYP-D4 in C-PCM water in PySCF, 2 runs (20 atoms): 593 to 814 s each on 16 vCPUs (AMD EPYC).", "a search by a learned potential (OrbMol-v2, with a cheap continuum and a closed-shell stand-in for the centre), with single points and forces by B3LYP-D4 in C-PCM water in PySCF, 4 runs (20 to 23 atoms): 677 to 1,871 s each on 16 vCPUs (AMD EPYC, Intel Xeon).", "relaxation of the likeliest forms by B3LYP-D4 in C-PCM water, in PySCF (17 atoms): 825 s on 8 vCPUs (Intel Xeon).", "def2-TZVPD single points in PySCF, in four functionals in SMD water, and in ωB97M-V also in C-PCM and a vacuum, 6 runs (20 to 23 atoms): 776 to 1,448 s each on 8 vCPUs (AMD EPYC, Intel Xeon).", "vibrations by B3LYP-D4 in C-PCM water, in PySCF (23 atoms): 1,106 s on 32 vCPUs (AMD EPYC).", "a search of outer waters by a learned potential (OrbMol-v2, with a cheap continuum), with a closed-shell stand-in for the centre (59 atoms): 1,489 s on 32 vCPUs (AMD EPYC)."]}